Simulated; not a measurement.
{"property": "core-level binding energies and their shifts (XPS)", "surface": "α-cristobalite SiO₂(101) with 2.4 OSiMe₃ and 2.4 OH per nm²", "species": "HfBr4 (hafnium tetrabromide), adsorbed whole. Its Hf is bonded to 1 O of the surface. It accepts 2 hydrogen bonds.", "structure_from": "r²SCAN+rVV10 in our DFT code relaxed it, after a search with a learned potential. It's the lowest structure found in which the adsorbate stays whole, and its reactions, which may lead lower, weren't searched for. In that functional it lies at -0.86 eV from the clean slab and the free adsorbate.", "series": ["Core levels after adsorption of compounds of Hf on α-cristobalite SiO₂(101) with 2.4 OSiMe₃ and 2.4 OH per nm², changing the ligands", "Core levels after adsorption of HfBr4 on the metals, nitrides and oxides that meet in selective deposition, changing the surface"], "slab": "The slab was cut from the bulk crystal, with two sheets of tetrahedra. Its lowest layers are held at the bulk's places, and their cut bonds are capped with H. Its top was annealed with the learned potential PET-MAD-S 1.6, and r²SCAN+rVV10 then chose among several forms. SiMe₃ took the place of H in half of the silanols. Here its cell has 64 O, 36 Si, 48 H, 12 C, Hf and 4 Br in all, on 1.63 nm², which makes 0.61 of the added species per nm². The groups are crowded, and this is one of several ways to place them.", "definition": "A binding energy is the energy that takes one electron out of that atom's core shell, with the other electrons relaxed and the nuclei held, as in the main line of an X-ray photoelectron spectrum (XPS). It counts from the clean face's vacuum level, with the substrate's own lines held where they are on the clean face, as spectra are aligned in practice. A measured spectrum counts from the sample's Fermi level, and so lies several eV lower, so it's the distances between the lines here, the substrate's included, that compare with one. A shift is this line less the other, so that a positive one is a higher binding energy. Its initial-state part is the change in the depth of the shell's Kohn–Sham level without a hole, and its final-state part is the rest, which is negative where the hole is better screened. Satellites, multiplets and vibrations are left out.", "method": "Plane-wave PAW DFT in VASP 6.6.1, in r²SCAN, HSE06 and PBEsol, all on that one structure, with a cutoff of 450 eV, real-space projectors, Gaussian smearing of 0.05 eV, the Γ point, and the Coulomb kernel cut off across the vacuum. The PAW files are O, Si_GW, H, C, Hf_sv_GW and Br_GW. Each energy is the difference of two self-consistent total energies, with and without the hole (ΔSCF). The hole is spherical and has no spin, and the rest of the core is frozen. The runs have no spin. The electron leaves the slab. Our own classical correction turns the thin slab, with a hole in every cell, into a thick solid with one hole. It treats the hole as a charge in a layered dielectric (after Komsa and Pasquarello, Phys. Rev. Lett. 110, 095505, 2013), whose permittivity is the slab's own answer to a field in r²SCAN. With a hole the bands' fillings are held, with few or no empty bands, so VASP's warnings of too few bands and of their order are expected. The energy is minimised until a step gains under 3 meV, or for at most 16 steps (twice, if those still gain over 30), in PBEsol from the ground state's orbitals, and then in each other functional from the last one's. That aims at the state which grows out of the ground state, though where the hole pulls an empty level down, electrons can drift into it. Charges are Bader's, from critic2, and count the hole's own. They're only a rough guide to a shift, since a hole makes its atom's basin swell, and the border between two atoms of one element moves easily. So a species' gain of Bader electrons overstates what the hole draws from the slab, most of all where its atom is bonded to the surface. A bond here is a distance within about 0.4 Å of the sum of two covalent radii.", "scale": "The calculation gives only differences, so each functional is made to match one measured line of each element, which no shift depends on: Hf 4f7/2 at 14.2 eV from the Fermi level in hafnium (as given by the X-Ray Data Booklet), with HSE06 made to match r²SCAN on HfCl4 gas instead; Br 3d5/2 at 77.36 eV in HBr gas (as given by Beach, 1985); O 1s at 539.9 eV in H2O gas (as given by Ozaki et al., 2016); Si 2p3/2 at 107.1 eV in SiH4 gas (our estimate from the 107.3 eV that Ozaki et al., 2016 give for Si 2p, which we take for the doublet's centre). ", "known_errors": "Our lab check was on OH, water and small molecules on oxides, half of them on TiO₂. r²SCAN missed 14 measured shifts between two lines of one element in one sample by 0.30 eV on average, or 11% of their mean size (HSE06 by 0.31 eV and PBEsol by 0.29 eV), and by 1.1 at most, and had the right sign in 14 of the 14 of 0.2 eV or more. It missed 4 distances between lines of unlike elements by 0.34 eV on average, or 0.16% (HSE06 by 0.26 eV and PBEsol by 0.53 eV), and by 0.5 at most. That met our own marks. It had no case like this one, with such a species on this sort of substrate, so these values' errors may be larger. A transition metal's own line in a compound is less sure: r²SCAN missed 6 measured shifts of Ti, Cr, Fe and Co between gases by 0.45 eV on average, or 18% (HSE06 by 0.30 eV). The scale of Hf is set in a metallic crystal, and carries over to other materials less well. On such scales r²SCAN's binding energies of gases were off from measurements by -0.1 to +0.1 eV for Sn, -1.2 to -0.3 eV for Ti, -1.1 to -0.3 eV for Cr, +0.3 to +0.4 eV for Fe and +0.2 to +0.9 eV for Co (at most 0.3%), and no other element was tested. A distance between such a line and another element's has that error too, and shifts between like compounds should be surer. On the molecules by which we chose the PAW files, r²SCAN's shifts differed on average from those of all-electron PySCF, whose whole core relaxes, by 0.04 eV for Hf (2%; 3 molecules; 0.25 eV in the final-state part alone), 0.08 eV for Br (3%; 4 molecules; 0.01 eV in the final-state part alone), 0.03 eV for O (2%; 8 molecules; 0.05 eV in the final-state part alone) and 0.18 eV for Si (7%; 6 molecules; 0.11 eV in the final-state part alone). In tests on a few insulators and semiconductors, a line moved by 0.03 eV on average and 0.16 at most with the holes twice as far apart, at the same coverage (21 holes, in PBEsol); by 0.03 eV on average and 0.10 at most with a thicker slab (9 holes, in PBEsol); by 0.01 eV on average and 0.08 at most with a finer k-mesh (15 holes, in PBEsol); by 0.03 eV on average and 0.13 at most with a cutoff of 600 eV and exact projectors (9 holes, in r²SCAN). Between our thin slabs of one compound, the distance of the substrate's own lines from each other varies by up to about 0.4 eV (0.7 in SrTiO₃). No shift of a surface species from a free molecule was checked against measurements, and such a one also has the error of the face's vacuum level. The lines are for this coverage, and include the field of the species in the other cells. In three PBEsol tests outside metals, a quarter of the coverage moved a line by 0.14 to 0.37 eV, or 14 to 27% of the species' change to the vacuum level. A line also depends on its structure: bonds 0.02 Å shorter moved one molecule's Hf 4f by 0.22 eV.", "substrate": {"about": "Its own lines are of a hole on one atom near the clean slab's middle, which is only 7 Å under its outermost atoms, moved by their initial-state shifts to the mean of that element's atoms there.", "binding_energy_eV": {"Si 2p3/2": {"r²SCAN": 107.84, "HSE06": 107.87, "PBEsol": 107.58}, "O 1s": {"r²SCAN": 537.27, "HSE06": 537.23, "PBEsol": 537.22}}, "electronic_permittivity_in_the_slab's_middle_in_r²SCAN": 2.2, "change_of_the_vacuum_level_from_the_clean_face's_in_r²SCAN_eV": 0.49}, "lines": [{"line": "Hf 4f7/2", "atom": "Hf1", "which_is": "Hf in HfBr4, bonded to 4 Br, and to O of the surface", "atoms_like_it_with_itself": 1, "bond_lengths_ang": {"Br": [2.43, 2.48, 2.5, 2.55], "surface O": [2.29]}, "height_over_the_clean_face's_outermost_heavy_atom_ang": -1.2, "binding_energy_eV": {"r²SCAN": 22.46, "HSE06": 22.48, "PBEsol": 22.01}, "shifts": [{"from": "free HfBr4's Hf bonded to 4 Br", "eV": {"r²SCAN": -1.42, "HSE06": -1.4, "PBEsol": -1.49}, "initial-state_part_in_r²SCAN_eV": -0.54, "final-state_part_in_r²SCAN_eV": -0.88}], "in_r²SCAN": {"bader_charge_without_and_with_the_hole_e": [2.24, 2.14], "species'_gain_of_bader_electrons_with_the_hole": 0.2, "correction_for_the_hole's_images_already_included_eV": 2.17}}, {"line": "Br 3d5/2", "atom": "Br2", "which_is": "Br in HfBr4, bonded to Hf", "atoms_like_it_with_itself": 4, "bond_lengths_ang": {"Hf": [2.55]}, "hydrogen_bonds": ["accepted from O, 2.55 Å from the H"], "height_over_the_clean_face's_outermost_heavy_atom_ang": -1.2, "binding_energy_eV": {"r²SCAN": 74.31, "HSE06": 74.32, "PBEsol": 74.3}, "shifts": [{"from": "free HfBr4's Br bonded to Hf", "eV": {"r²SCAN": -1.87, "HSE06": -1.88, "PBEsol": -1.88}, "initial-state_part_in_r²SCAN_eV": -0.98, "final-state_part_in_r²SCAN_eV": -0.89}], "in_r²SCAN": {"bader_charge_without_and_with_the_hole_e": [-0.6, 0.08], "species'_gain_of_bader_electrons_with_the_hole": 0.14, "range_of_the_like_atoms'_initial-state_shifts_from_this_one_eV": [-0.12, 0.3], "correction_for_the_hole's_images_already_included_eV": 2.16}}, {"line": "O 1s", "atom": "O3", "which_is": "surface O bonded to H and Si, and to Hf of the species", "atoms_like_it_with_itself": 1, "bond_lengths_ang": {"H": [0.97], "Si": [1.69], "species Hf": [2.29]}, "height_over_the_clean_face's_outermost_heavy_atom_ang": -3.3, "binding_energy_eV": {"r²SCAN": 538.81, "HSE06": 538.8, "PBEsol": 538.64}, "shifts": [{"from": "the substrate's own line", "eV": {"r²SCAN": 1.54, "HSE06": 1.57, "PBEsol": 1.41}, "initial-state_part_in_r²SCAN_eV": 1.73, "final-state_part_in_r²SCAN_eV": -0.19}], "in_r²SCAN": {"bader_charge_without_and_with_the_hole_e": [-1.48, -0.93], "correction_for_the_hole's_images_already_included_eV": 2.1}}], "agreement_of_the_functionals": {"shifts_whose_sign_they_agree_on": 3, "shifts_whose_sign_they_disagree_on": 0, "their_mean_span": "0.09 eV, or 5% of the shifts' mean size"}, "clean_face's_top_atoms'_binding_energies_in_r²SCAN_eV": ["O bonded to H and Si, 3.3 Å deep: 537.76", "O bonded to 2 Si, 2.7 Å deep: 536.72"], "structure": {"about": "In Å, with z along the outward normal. The atoms with lines are numbered, and the rest of the species and the slab's nearest atoms follow.", "cell_ang": [[12.857, 0.0, 0.0], [-2.052, 12.692, 0.0], [0.0, 0.0, 23.0]], "atoms": ["Hf1 0.00 0.00 0.00", "Br2 -1.21 2.24 0.02", "O3 0.44 0.76 -2.11", "Br 2.27 -1.06 -0.04", "Br -0.36 -0.34 2.43", "Br -1.43 -1.71 -0.96", "H 0.11 1.68 -2.14", "Si 0.54 0.07 -3.65", "H 3.71 -1.82 -1.88", "H -2.92 3.45 -1.44", "O 1.35 1.11 -4.56", "O 1.32 -1.31 -3.48", "O -0.94 -0.19 -4.22", "H 2.07 1.71 0.61", "H -3.16 -1.52 1.23", "H -0.53 -3.47 1.19", "H 5.17 -0.76 -0.32", "H -3.62 -3.76 -0.17", "H -3.84 0.87 -0.95", "O -3.32 -0.60 -3.20", "H 1.88 3.07 -0.54", "H 0.41 4.45 1.67", "H 2.44 -4.27 -0.08", "H -2.83 5.04 0.18", "O 0.91 3.54 -3.73", "H 4.39 0.71 1.70", "O 4.34 -2.49 -2.18", "O -2.37 1.85 -3.55", "H -1.04 5.35 1.25", "Si 1.99 2.61 -4.50"]}, "run_times": ["the ground state of a slab in VASP, in PBEsol and then r²SCAN and then HSE06, with its answer to a field (165 atoms): 1,806 s on 16 vCPUs (AMD EPYC).", "a core hole of a slab in VASP, in PBEsol and then r²SCAN and then HSE06, 3 runs (165 atoms): 983 to 1,556 s each on 16 vCPUs (AMD EPYC)."]}